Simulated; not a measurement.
{"formula": "Hf3Mn2Fe", "space_group": "P4/mmm", "property": "magnetic ground state among collinear orders", "method": {"name": "r²SCAN", "program": "dft", "known_error": "On metals of V to Ni other than oxides and halides in our tests, it told rightly whether a magnet has a net moment or is an antiferromagnet in 82 of 96, made strong magnets' net moments 14% too large on average, and gave moments to 13 of 22 that have no magnetic order. Its competing phases and elements may have used any of our builds. Put on one zero, their energies agreed within 0.13 meV per atom in nine of ten, but about one magnetic run in fifty ended in another state."}, "notes": ["The moments are spins alone, and a site's is that within a sphere whose radius is about 0.4 of its atom's shortest bond.", "A label such as Hf2 counts that element's sites, in the structure's order.", "The values with spin–orbit coupling rest on a further run, with no atom moved and the spins started along c. All the others leave it out.", "r²SCAN puts the magnetic metals Cr, Fe and Co too low in energy beside many of their compounds, so one that has been made can seem unstable, most of all where that element is among its competing phases.", "Plain r²SCAN's moments in the antiferromagnetic metals that we tested were about right where the measured ones are large, but 1 to 2 μB too high where those are about 2 μB or less. Plain r²SCAN also gives moments, small or large, to many metals that have no magnetic order."], "caution": "Some of these results are doubtful; see the notes after them.", "structure": {"cell": {"a": 3.183, "c": 9.841}, "sites": [["Hf", "1a", 0, 0, 0], ["Hf", "2g", 0, 0, 0.3441], ["Mn", "2h", 0.5, 0.5, 0.1716], ["Fe", "1d", 0.5, 0.5, 0.5]], "relaxed_in": "r²SCAN", "starting_structure": "a guess, made by putting other elements into a known structure and scaling its cell"}, "values": {"magnetic_order": "antiferromagnetic", "kind_of_order_is_decided_in_this_method": false, "net_moment_μB_per_formula_unit": 0.0, "site_moments_μB": {"Hf2": [0.09, -0.09], "Mn": [2.95, -2.95], "Fe": [1.28, -1.28]}, "with_spin_orbit": {"sizes_of_spin_moments_μB": {"Mn": 2.96, "Fe": 1.28}}, "without_it_on_the_same_k_points": {"sizes_of_spin_moments_μB": {"Mn": 2.94, "Fe": 1.28}}, "list_of_orders": [{"order": "Fe opposed to Mn (spins opposed in none of the Mn–Mn pairs at 3.12 Å, all of the Fe–Mn pairs at 3.19 Å and none of the Mn–Mn pairs at 3.23 Å)", "energy_meV_per_magnetic_atom": 0}, {"order": "spins opposed in none of the Mn–Mn pairs at 3.12 Å, none of the Fe–Mn pairs at 3.19 Å and half of the Mn–Mn pairs at 3.23 Å (1.6 μB on Fe)", "energy_meV_per_magnetic_atom": 11.2}, {"order": "the ground state's order (spins opposed in all of the Mn–Mn pairs at 3.12 Å, all of the Fe–Mn pairs at 3.19 Å and none of the Mn–Mn pairs at 3.23 Å)", "energy_meV_per_magnetic_atom": 14.3}]}, "ground_state": {"method": "r²SCAN", "program": "dft", "energy_above_hull_meV_per_atom": 113}, "notes_on_the_results": {"notes": ["By their coarse meshes of k-points, the list's energies can be several meV off.", "The magnetic order is undecided, since the lowest states are too close to rank with confidence. One of them has a net moment of 5.6 μB per formula unit, and the values are for another. Spins are parallel out to 3.18 Å, and opposed in all of the Fe–Mn pairs at 3.23 Å and in all of the Mn–Mn pairs at 3.38 Å. The spins form alternating (001) layers, 3.4 Å apart.", "This is the lowest state found from 21 collinear starts. The list's distances and energies, per Mn or Fe atom, are from rougher runs with fewer k-points, on the structure relaxed from parallel spins. With the two compared states relaxed and with the full k-points, this state lies 2.6 meV per Mn or Fe atom below parallel spins. The order that is lowest in the list ends 17.2 meV per Mn or Fe atom above this one. The list leaves out further states, from +27 up.", "This order ends lower than in the list, after a relaxation that strains the crystal by up to 3.6% and shifts atoms by up to 0.07 Å."]}}